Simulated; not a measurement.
{"film": "amorphous In–Ga oxide (In:Ga = 1:2)", "defect": "an oxygen vacancy", "method": "Plane-wave PAW DFT in VASP 6.6.1, with the potentials In_d, Ga_d_GW, Zn, O and H, at 450 eV, in a periodic amorphous cell of about 72 metal atoms, made self-consistent at the one k-point (¼, ¼, ¼). Each run begins with a rough one in PBEsol, which in a charged cell gives a BRMIX warning, as it starts from neutral atoms. Every run is a single point at a structure that r²SCAN relaxed in our DFT code, in a cell that a learned potential had quenched. A defect's structure is a minimum from a search about one site. It needn't be the lowest there, nor its charge the stable one. The cell has one defect for about 100 O, and a uniform background cancels any charge. Its O are matched to the perfect film's by the least movement, which also names any vacant site, and a distance from the defect is from the nearest of that site and its H. r²SCAN and LAK are meta-GGAs, and HSE06 is a screened hybrid. A shift is a core electron's binding energy, as XPS sees it, less its element's mean in the perfect cell. An initial-state shift has no hole, and is that of the depth of r²SCAN's 1s level, for the metals too. A shift with the hole comes from the cost in total energy of taking an electron from one atom's O 1s, In 3d, Ga 2p or Zn 2p shell and out of the cell, while the valence electrons relax, without spin, and the atoms and the other core electrons are held. That cost less the 1s level's depth is set against its mean over eight O, or two atoms of that metal, drawn at random from the perfect cell, and the difference is added to the initial-state shift. A defect's cell is aligned with the perfect one on the levels of the half of the atoms that lie furthest from the defect. The atoms described are any hydroxyl's O, the nearest metal to any H on metal and, where electrons are trapped, the nearby metal or pair of metals whose spheres gain most s electrons in r²SCAN. Beside an H, those must also match the metals that hold the electrons in our DFT code. If that leaves no O or no metal, the most changed one is added, which is that within 4 Å whose 1s level the defect moves most, up or down. In, Ga and Zn count as bonded to O within 2.65, 2.35 and 2.5 Å, and to H within 2.45, 2.2 and 2.25, and H to O within 1.3.", "film's_making": "The film is modelled by 8 cubic, periodic and stoichiometric cells of 180 atoms, with no surface and no hydrogen of their own. A learned potential cooled each from a melt, at 10 K/ps from 1,900 to 700 K, at no pressure. r²SCAN relaxed the cells to zero pressure, though a cube keeps a shear stress of about 1 GPa, and aged them: it put a vacancy (neutral, and +2) or a proton at each O, or a hydride beside each metal atom, relaxed, undid that and relaxed again, and kept any form that was over 0.04 eV lower with no O–O or metal–metal bond. A wider search can still find lower ones. A sputtered or ALD film isn't made so, and its structure may differ.", "known_errors": "An initial-state shift can have the wrong sign beside a defect: in our first 450 or so defects, r²SCAN's hole added 0.4 to 1.0 eV at a hydroxyl, and took 0.3 to 1.0 eV from a metal with trapped electrons, 0.2 ± 0.1 from a hydride's metal and 0.1 ± 0.2 from an O beside a vacancy. Beside a charged defect that was alone, with no free carriers, the shifts would be roughly 0.2 eV higher for each positive charge and lower for each negative one, which can be 100% of them, and that isn't added. The few drawn atoms leave the zero of the shifts with a hole unsure by about 0.04 eV, or 8% of a shift of 0.5 eV. In five defects' cells, a cutoff of 600 eV or four k-points moved r²SCAN's shifts by at most 0.01 eV, or 2% of their mean size. Between gases, such shifts were within about 5% of those of PySCF with all electrons, though each metal had only two or three gases. No larger cell was tried, and no second code has repeated a film.", "lab_check": "Against hydroxyls' measured O 1s shifts in eight crystalline hydroxides and oxyhydroxides, r²SCAN's were 14% (0.16 eV) off on average, mostly too small, which passes our bar of 25%. LAK's and HSE06's were 12% off. In amorphous InGaZnO₄, ZnGa₂O₄ and ZnAl₂O₄, seven separations of O 1s from a metal's line, less the same in that metal's own oxide, were 92% (0.23 eV) off in r²SCAN, which misses that bar, though the sources themselves scatter by 0.1 to 0.3 eV. The shifts of metal–metal bonds in GaSe and InSe had the right sign and were 33% too small, but are too few for a test. No shift at a vacancy or a hydride was checked.", "series": "XPS shifts: oxygen vacancies in amorphous In–Ga oxide (In:Ga = 1:2)", "cell": {"name": "cell 7, site 124, from a later search", "atoms_with_no_defect": "In24 Ga48 O108", "side_Å": 13.11, "film's_density_g/cm³": 5.82}, "charge": "+2", "metals_about_the_vacant_site_in_the_perfect_film": "In2Ga", "atoms_within_4_Å_of_the_defect_or_described_below,_by_their_numbers_in_this_cell,_xyz_in_Å": "the vacant site: 0.00 0.00 0.00; O 102: 0.81 0.91 1.07; In 19: 0.36 1.68 -1.22; Ga 58: 1.55 -0.79 1.41; O 83: -2.31 0.32 0.10; In 11: -1.21 1.49 1.58; O 116: 1.50 0.10 -2.10; O 110: 0.00 -1.81 1.98; O 72: -0.62 -2.58 -0.85; O 111: 1.88 -2.07 0.10; In 0: 0.87 -1.90 -2.06; O 112: -0.84 2.90 0.07; In 16: -2.53 -1.75 -0.65; O 152: 3.17 0.44 0.12; Ga 25: 0.17 -3.22 0.73; Ga 36: 2.44 2.07 0.90; Ga 59: -1.72 -1.43 2.64; O 172: -0.82 1.64 -2.95; O 104: 2.10 2.76 -0.81; O 149: -2.25 0.29 2.89; Ga 61: 3.35 0.16 -1.71; O 173: -2.69 -2.36 1.41; O 117: -0.33 -1.36 -3.72", "about_this_form": ["A wider search in r²SCAN has since found a lower form at this site and charge.", "The film doesn't go back once this defect is undone, so its changes include a lasting rearrangement."], "atoms": [{"line": "O 1s of atom 102", "is": "the most changed O within 4 Å", "neighbours_(and_how_many_O_each_metal_has)": "Ga at 1.88 Å (4 O), Ga at 2.01 Å (5 O), In at 2.16 Å (5 O), In at 2.45 Å (5 O)", "from_the_defect_Å": 1.63, "in_the_perfect_film": "Ga at 1.94 Å (5 O), Ga at 2.03 Å (6 O), In at 2.16 Å (5 O), In at 2.36 Å (6 O)", "moved_from_there_Å": 1.05, "initial-state_shift_in_r²SCAN_eV": 0.8, "of_which_the_change_from_the_perfect_film_eV": 0.76, "shift_with_the_hole_eV": {"r²SCAN": 0.52, "LAK": 0.54, "HSE06": 0.53}}, {"line": "In 3d of atom 19", "is": "the most changed metal within 4 Å", "neighbours": "O at 2.08, 2.10, 2.14, 2.14 and 2.45 Å; nearest metal Ga at 2.99 Å", "from_the_defect_Å": 2.11, "in_the_perfect_film": "O at 2.09, 2.09, 2.10, 2.19 and 2.20 Å; nearest metal Ga at 3.12 Å", "moved_from_there_Å": 0.16, "initial-state_shift_in_r²SCAN_eV": 0.66, "of_which_the_change_from_the_perfect_film_eV": 0.65, "shift_with_the_hole_eV": {"r²SCAN": 0.58, "LAK": 0.6, "HSE06": 0.63}}], "other_atoms_within_4_Å": {"columns": "the atom (and its neighbours), its distance from the defect in Å, its initial-state shift in r²SCAN, and the change in that from the perfect film, in eV", "rows": ["Ga 58 (4 O, was 6 O) 2.24 0.21 0.49", "O 83 (In2Ga) 2.34 -0.38 0.52", "In 11 (5 O, was 6 O) 2.49 0.10 0.27", "O 116 (In2Ga) 2.58 0.27 0.37", "O 110 (Ga3) 2.69 0.51 0.32", "O 72 (In2Ga, was In3Ga) 2.79 0.04 -0.15", "O 111 (In2Ga2) 2.80 -0.07 0.11", "In 0 (5 O) 2.94 -0.16 -0.03", "O 112 (In2Ga) 3.02 0.12 0.33", "In 16 (6 O, was 5 O) 3.14 -0.33 -0.24", "O 152 (InGa2, was InGa3) 3.20 -0.03 -0.14", "Ga 25 (5 O) 3.30 0.19 0.00", "Ga 36 (5 O) 3.33 0.33 0.32", "Ga 59 (4 O) 3.46 -0.05 -0.05", "O 172 (InGa2) 3.47 0.75 0.05", "O 104 (In2Ga) 3.56 -0.22 -0.08", "O 149 (InGa2) 3.67 -0.16 0.09", "Ga 61 (4 O) 3.76 0.15 -0.03", "O 173 (InGa2) 3.85 -0.23 -0.18", "O 117 (In2Ga) 3.97 -0.25 -0.20"]}, "initial-state_shifts_in_r²SCAN_of_the_cell's_107_O": {"mean_change_from_the_perfect_film_of_the_13_within_4_Å_eV": 0.14, "greatest_eV": {"here": 0.9, "at_the_same_sites_in_the_perfect_film": 1.1}, "number_over_+0.8_eV": {"here": 2, "at_the_same_sites_in_the_perfect_film": 2}}, "rough_addition_to_the_shifts_beside_the_defect_if_it_were_alone,_with_no_background_or_free_carriers,_as_a_point_charge_in_the_film's_calculated_static_permittivity_eV": 0.4, "mean_seconds_for_one_hole_on_16_vCPUs,_with_the_last_two_starting_from_r²SCAN's_orbitals": {"the start in PBEsol": 262, "r²SCAN": 388, "LAK": 480, "HSE06": 2460}, "run_times": ["r²SCAN ground state, with core levels and field gradients, in VASP, 2 runs (179 to 180 atoms): 566 to 750 s each on 16 vCPUs (AMD EPYC, Intel Xeon).", "single points with a core hole in r²SCAN, then LAK, then HSE06, in VASP, 2 runs (179 atoms): 3,104 to 4,083 s each on 16 vCPUs (AMD EPYC, Intel Xeon).", "LAK ground state, with core levels and field gradients, in VASP (179 atoms): 734 s on 16 vCPUs (AMD EPYC).", "HSE06 ground state, with core levels and field gradients, in VASP (179 atoms): 3,704 s on 16 vCPUs (AMD EPYC)."]}